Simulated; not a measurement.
{"formula": "Cs2RuCl5F", "space_group": "I4mm", "property": "band gap", "method": {"name": "HSE06, without phonons or spin–orbit coupling", "program": "dft", "known_error": "In our one test on a magnet of a 4d or 5d metal HSE06's gap was about 2 eV wider than the measured one, and in 44 magnetic insulators of 3d metals it missed by 0.7 eV on average."}, "notes": ["Whether the gap is direct is judged in the zone of the magnetic cell, which is twice as large as the crystal's primitive cell and folds its bands.", "The remaining notes are on the crystal's structure and ground state.", "r²SCAN+rVV10 can choose the wrong magnetic order, or give one to a crystal that really has none."], "caution": "The crystal's structure or ground state is in some doubt; see the notes after the results.", "structure": {"cell": {"a": 7.147, "c": 9.915}, "sites": [["Cs", "4b", 0, 0.5, 0], ["Ru", "2a", 0, 0, 0.2475], ["Cl", "2a", 0, 0, 0.0156], ["Cl", "8c", 0.233, 0.233, 0.2509], ["F", "2a", 0, 0, 0.4393]], "relaxed_in": "r²SCAN+rVV10", "starting_structure": "a calculated one from the Alexandria database"}, "values": {"band_gap_eV": 2.05, "gap_type": "indirect, but nearly direct", "least_direct_gap_eV": 2.06}, "ground_state": {"method": "r²SCAN+rVV10", "program": "dft", "energy_above_hull_meV_per_atom": 11, "band_gap_eV": 0.59, "magnetic_order": "antiferromagnetic"}, "notes_on_the_results": {"notes": ["The remaining notes are on the crystal's structure and ground state.", "The ground state leaves out spin–orbit coupling, which is strong on Ru, and can change or remove the moments, and with them the order and any gap."]}, "run_times": {"this_property": ["HSE06 single point with band energies (18 atoms, 3×3×3 k-mesh, bands at 6 k-points, spin-polarised): 80 s on 16 vCPUs (Intel Xeon)."]}}